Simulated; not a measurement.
{"step": "Ge–H → bare Ge + H in a nearby bond, in a cell of charge +1", "site": "a dangling bond on Ge, backed by two Ge and one O", "place": "0.6 Å into the Ge from interface 1, Ge(001) under SiO₂", "stack": "SiO₂ on Ge(001)", "series": ["H that leaves one passivated site, to end in a nearby bond (at H98, a dangling bond on Ge, backed by two Ge and one O) in a stack of SiO₂ on Ge(001), by the charge", "the step X–H → bare X + H in a nearby bond, in a cell of charge +1 (X is the site's own atom), at the dangling bonds in a stack of SiO₂ on Ge(001)"], "model": "The clean cell has 201 atoms and is 11.4 × 11.4 Å in the plane. It repeats 17 Å of Ge and 12 Å of amorphous SiO₂, with no vacuum. In the plane the Ge has r²SCAN's lattice constant (a = 5.677 Å). The film is one small, fully bonded network of about 2.2 g/cm³, which stands in for the glass. The channel's atoms with one, two and three bonds to O number 2, 5 and 0 at interface 1, and 2, 6 and 0 at interface 2. The cell is one of 48 networks that were annealed by switching bonds under a model of springs, with four H atoms on chosen sorts of site. The learned potential PET-MAD relaxed the lowest, and r²SCAN chose among eight for a low energy, a clean gap, a small field in the channel and a usual density. The cell was aged until 47 anneals and pushes with PET-MAD proposed nothing that r²SCAN put 0.01 eV lower. r²SCAN then relaxed its atoms and its period. A real interface has many local structures, and this is only one.", "method": "Plane-wave PAW DFT in our DFT code, with waves that fade out about a cutoff of 510 eV and end at 561, the one k-point (¼, ¼, ¼) and 0.01 eV of Gaussian smearing. A model of springs sketched routes for this step, with its possible partners and the sides from which they meet. A learned potential followed those, and proposed 4 routes. The meta-GGA r²SCAN took a single point at each one's top, and relaxed the ends of each, with all atoms free in a fixed lattice. It ran a climbing-image nudged elastic band of five inner images on 2 of them, and the one with about the lowest top is given, with a preference for the named bonds and for low ends. The values in the screened hybrid HSE06 and the double range-separated hybrid HISS are single points on r²SCAN's structures. A charge's periodic images are removed by this study's own solution of Komsa and Pasquarello's model for layered dielectrics. A band edge is the bulk's in the same functional, lined up by the potential in its layer. Every functional's start, top and end were solved with a search for lower electronic states. This is one step at one site of one model, and another mechanism can be lower. The energies have no vibrations, tunnelling or temperature.", "known_errors": "Against 10 measured activation energies of H₂'s reaction with dangling bonds and of the H's loss, with zero-point terms, HSE06 was 0.35 eV off on average (16% of their size). That missed our marks, but beat predicting no change between like cases. The others' mean misses were: HISS 0.36 eV (17%), r²SCAN 0.39 eV (18%). At the Si and Ge of a channel, its barriers counted from H₂ in the gas were on average 0.33 eV too low (21%), and its energies to free an H atom 0.48 eV too high (18%). Some of the measured barriers count from H₂ dissolved in the oxide, which could move that first error by 0.1 eV (6%) either way. Those are all in Si, SiGe, SiC or SiO₂, and no other material's, passivant's or step's energy was checked. In 162 cases drawn at random, a wider search from another seed found a top over 0.1 eV lower in r²SCAN for 11, by up to 1.05 eV (65% of its barrier). In 124 cases, VASP's r²SCAN barrier on the same structures differed by 0.01 eV on average (0.9%).", "notes": ["The hybrids' values are single points on r²SCAN's path.", "In HSE06, HISS and r²SCAN throughout the step a carrier stays in the stack's own bands, or on atoms further from the site, so the reacting atoms have another charge than the cell's, and the energies have no correction."], "conventions": "The reaction energy is the end's less the start's. Each is this route's own local minimum, with the reactants or the products side by side, and their lowest form can lie well under it. Atoms keep their numbers in the clean stack, but for added ones and the site's own H, which follow those, and z runs across the layers. Each near atom is given in one periodic image, so a bond may cross the cell's edge. An IAO charge is an atom's charge in our DFT code's intrinsic atomic orbitals. This thin cell's gap is wider than the bulk's, so it can hold a carrier on atoms that it would leave in a thick layer.", "bonds_in_r²SCAN": {"broken": ["Ge86–Ge89", "Ge94–H202"], "formed": ["Ge86–H202", "Ge89–H202"]}, "barrier_eV": {"HSE06": 1.88, "HISS": 2.14, "r²SCAN": 1.79}, "reverse_barrier_eV": {"HSE06": 0.58, "HISS": 0.61, "r²SCAN": 0.56}, "reaction_energy_eV": {"HSE06": 1.3, "HISS": 1.53, "r²SCAN": 1.23}, "agreement_of_the_functionals": {"spread_of_the_barrier": "0.35 eV, or 19% of HSE06's barrier", "all_give_the_reaction_energy_one_sign": true}, "paths": {"r²SCAN": {"distance_along_it_angstrom": [0.0, 1.17, 2.4, 3.43, 4.7, 5.64, 6.5], "uncorrected_energy_eV": [0.0, 0.95, 0.96, 0.87, 1.79, 1.31, 1.23], "lengths_angstrom": {"Ge86–Ge89": [2.48, 2.5, 2.48, 2.47, 2.79, 3.27, 3.24], "Ge86–H202": [3.2, 2.38, 1.64, 1.58, 1.58, 1.71, 1.75], "Ge89–H202": [4.72, 3.62, 3.2, 3.16, 2.06, 1.65, 1.66], "Ge94–H202": [1.53, 1.52, 1.8, 1.9, 2.49, 3.17, 3.33]}}}, "hydrogen's_vibrations_in_r²SCAN": {"moving_atoms_with_all_others_held": ["H202"], "harmonic_modes_per_cm": {"start": [554, 709, 2129], "top": ["460i", 481, 1843], "end": [588, 835, 1583]}, "zero_point_energy_to_add_eV": {"barrier": {"H": -0.066, "D": -0.047}, "reverse_barrier": {"H": -0.042, "D": -0.03}, "reaction_energy": {"H": -0.024, "D": -0.017}}}, "rates": {"about": "Estimates as (kT/h) exp(−barrier/kT), with any zero-point term above, and with no entropy or tunnelling. They are for atoms that already lie as at that end, so the supply of a reactant isn't in them. A barrier under 0.15 eV has none, nor has a path with no top between its ends, or an end that is held or that lies over a dip. The isotope ratio is from the harmonic partition functions of the modes above. An error of 0.1 eV is a factor of 18 at 125 °C, and of 6 at 400 °C.", "forward at 125 °C": {"log10_per_second": {"HSE06": -10.0, "HISS": -13.3, "r²SCAN": -8.9}, "spread_in_decades": 4.4, "rate_over_that_with_D_for_every_moving_H": 1.9}, "forward at 400 °C": {"log10_per_second": {"HSE06": -0.4, "HISS": -2.4, "r²SCAN": 0.2}, "spread_in_decades": 2.6, "rate_over_that_with_D_for_every_moving_H": 1.6}, "reverse at 125 °C": {"log10_per_second": {"HSE06": 6.1, "HISS": 5.7, "r²SCAN": 6.4}, "spread_in_decades": 0.7, "rate_over_that_with_D_for_every_moving_H": 1.5}, "reverse at 400 °C": {"log10_per_second": {"HSE06": 9.1, "HISS": 8.9, "r²SCAN": 9.3}, "spread_in_decades": 0.4, "rate_over_that_with_D_for_every_moving_H": 1.4}}, "electrons_in_HSE06": {"gap of Ge, eV": 0.67, "start": {"iao_charges": {"H202": -0.07, "Ge94": 0.62, "Ge86": -0.09, "Ge89": 0.95}, "hirshfeld_spins": {"Ge32": 0.01, "Ge23": 0.01, "Ge69": 0.01, "Ge18": 0.01}}, "top": {"iao_charges": {"H202": 0.04, "Ge94": 0.51, "Ge86": -0.04, "Ge89": 0.97}, "hirshfeld_spins": {"Ge94": 0.04, "Ge86": 0.03, "Ge85": 0.03, "Ge95": 0.03}}, "end": {"iao_charges": {"H202": -0.13, "Ge94": 0.47, "Ge86": 0.12, "Ge89": 1.09}, "hirshfeld_spins": {"Ge32": 0.01, "Ge23": 0.01, "Ge24": 0.01, "Ge1": 0.01}}}, "ends_in_r²SCAN": {"start": [{"atom": "H202", "bonds_angstrom": {"Ge94": 1.527}}, {"atom": "Ge94", "bonds_angstrom": {"H202": 1.527, "O173": 1.776, "Ge86": 2.441, "Ge85": 2.451}, "bond_angles_degrees": [102.2, 105.3, 105.7, 106.6, 117.2, 118.4]}, {"atom": "Ge86", "bonds_angstrom": {"Ge94": 2.441, "Ge78": 2.475, "Ge89": 2.475, "Ge73": 2.487}, "bond_angles_degrees": [98.0, 101.9, 108.3, 115.2, 115.8, 118.2]}, {"atom": "Ge89", "bonds_angstrom": {"O171": 1.761, "O137": 1.775, "Ge86": 2.475, "Ge83": 2.477}, "bond_angles_degrees": [96.8, 97.8, 109.7, 110.7, 115.4, 123.3]}], "end": [{"atom": "H202", "bonds_angstrom": {"Ge89": 1.655, "Ge86": 1.755}, "bond_angles_degrees": [143.2]}, {"atom": "Ge94", "bonds_angstrom": {"O173": 1.79, "Ge86": 2.566, "Ge85": 2.618}, "bond_angles_degrees": [78.2, 106.9, 109.1]}, {"atom": "Ge86", "bonds_angstrom": {"H202": 1.755, "Ge73": 2.483, "Ge78": 2.503, "Ge94": 2.566}, "bond_angles_degrees": [91.0, 99.3, 100.5, 104.6, 107.0, 142.8]}, {"atom": "Ge89", "bonds_angstrom": {"H202": 1.655, "O171": 1.736, "O137": 1.754, "Ge83": 2.461}, "bond_angles_degrees": [101.2, 101.7, 102.8, 104.6, 112.3, 130.3]}]}, "near_atoms_in_r²SCAN_angstrom": {"start": {"H202": [0.05, 2.98, 0.03], "Ge86": [0.03, 0.12, -1.41], "Ge89": [1.2, -1.59, -0.06], "Ge94": [-1.02, 1.91, -0.12], "O137": [1.48, -1.16, 1.64], "O173": [-1.45, 1.56, 1.56], "O171": [0.15, -2.97, 0.25], "O147": [-3.19, -0.15, 0.79], "O160": [-0.87, -1.9, 2.75], "Ge78": [-1.41, -1.27, -2.86], "Si120": [0.74, -1.77, 2.96], "Si115": [-2.79, 0.79, 2.05], "Ge73": [1.47, 1.53, -2.86], "Ge85": [-2.73, 2.9, -1.58], "Ge96": [-1.12, -4.05, -0.3], "Ge83": [2.88, -2.75, -1.46], "Ge81": [2.87, 3.07, -1.51], "O180": [1.24, -3.27, 3.3], "O157": [2.78, 3.34, 2.14], "O172": [1.02, 4.89, 1.18], "O167": [0.55, 3.74, 3.52], "Ge91": [1.91, 5.03, -0.36], "Si129": [1.67, 4.42, 2.59], "O175": [-3.33, 4.52, 1.19], "Ge88": [0.1, -5.52, -1.77], "Ge92": [3.77, -4.65, -0.21], "H97": [4.06, -4.32, 1.25]}, "top, those over 0.1 Å from the start": {"H202": [0.0, 0.0, 0.0], "Ge86": [-0.14, 0.29, -1.55], "Ge94": [-0.71, 2.38, 0.2], "O173": [-1.43, 1.62, 1.65], "Ge85": [-2.64, 2.8, -1.5]}, "end, those over 0.1 Å from the start": {"H202": [1.01, -0.37, -0.61], "Ge86": [-0.26, 0.49, -1.46], "Ge89": [1.39, -1.83, 0.07], "Ge94": [-0.71, 2.35, 0.25], "O137": [1.61, -1.39, 1.75], "O173": [-1.43, 1.57, 1.69], "O171": [-0.16, -2.62, 0.08], "Si120": [0.74, -1.83, 3.07], "Ge73": [1.41, 1.61, -2.92], "Ge85": [-2.6, 2.78, -1.51], "Ge83": [2.95, -2.87, -1.52], "O180": [1.1, -3.36, 3.45], "O175": [-3.24, 4.55, 1.14], "Ge92": [3.83, -4.75, -0.21]}}, "other_routes_in_r²SCAN": ["Its top lies 0.08 eV over the given one's."], "run_times": ["r²SCAN relaxation in our DFT code (201 atoms): 65 s on 16 vCPUs (AMD EPYC).", "r²SCAN single point with a search for lower states in our DFT code, 4 runs (201 atoms): 143 to 676 s each on 16 vCPUs (AMD EPYC, Intel Xeon).", "sketches of the reaction's routes from a model of springs: 4 s on 2 vCPUs (AMD EPYC).", "searches for saddles and their ends with a learned potential, and not DFT (201 atoms): 22 s on one shared H100.", "r²SCAN single point in our DFT code, 4 runs (201 atoms): 145 to 352 s each on 16 vCPUs (AMD EPYC, Intel Xeon).", "r²SCAN relaxation of a reaction's end in our DFT code, 8 runs (201 atoms): 271 to 436 s each on 16 vCPUs (AMD EPYC, Intel Xeon, Intel Xeon 6975P-C).", "r²SCAN elastic band in our DFT code, 2 runs (201 atoms): 1,038 to 1,481 s each on 32 vCPUs (AMD EPYC).", "HSE06 single point with a search for lower states in our DFT code, 3 runs (201 atoms): 1,064 to 1,316 s each on 32 vCPUs (AMD EPYC, Intel Xeon).", "HSE06 single point with a search for lower states in our DFT code (201 atoms): 45 s on one H100.", "HISS single point with a search for lower states in our DFT code, 3 runs (201 atoms): 775 to 1,340 s each on 32 vCPUs (AMD EPYC, Intel Xeon).", "HISS single point with a search for lower states in our DFT code (201 atoms): 56 s on one H100.", "r²SCAN displacements of hydrogen in our DFT code, 3 runs (201 atoms): 523 to 1,105 s each on 16 vCPUs (AMD EPYC, Intel Xeon)."]}